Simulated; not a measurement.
{"formula": "Ti3AuAl2", "space_group": "Cmmm", "property": "plasma frequency and Fermi velocity", "method": {"name": "r²SCAN", "program": "The DFT code and BoltzTraP2 26.3.1", "known_error": "In our tests on 28 metals, its plasma frequencies missed the measured ones by 13% in the median and were mostly too high, most of all in the magnets Fe and FeSn, at 1.7 and 2.6 times the measured."}, "notes": ["BoltzTraP2 interpolated the bands from 484 irreducible k-points. The sums over the Fermi surface are at 300 K, without spin–orbit coupling. The plasma frequency is Drude's, unscreened. All electrons are taken to have one mean free path λ, which isn't calculated. Correlations that make electrons heavier are left out.", "These are the figures of the magnetic order that is given, and can change much with that order.", "The remaining notes are on the crystal's structure and ground state.", "r²SCAN can give a metal moments that are too large, or that the real one lacks, and can choose the wrong order."], "structure": {"cell": {"a": 3.922, "b": 11.832, "c": 4.229}, "sites": [["Ti", "2a", 0, 0, 0], ["Ti", "4i", 0, 0.331, 0], ["Au", "2c", 0.5, 0, 0.5], ["Al", "4j", 0, 0.1622, 0.5]], "relaxed_in": "r²SCAN", "starting_structure": "a calculated one from the Open Quantum Materials Database"}, "values": {"plasma_frequency_eV": 3.32, "rms_fermi_velocity_1e5_m_per_s": 3.53, "resistivity_times_mean_free_path_1e-16_ohm_m2": 17.9, "lowest_plasma_frequency_eV": 1.87, "highest_plasma_frequency_eV": 4.18, "resistivity_times_mean_free_path_along_best_axis_1e-16_ohm_m2": 11.2, "resistivity_times_mean_free_path_along_worst_axis_1e-16_ohm_m2": 46.5}, "ground_state": {"method": "r²SCAN", "program": "dft", "energy_above_hull_meV_per_atom": 0, "magnetic_order": "antiferromagnetic"}, "notes_on_the_results": {"notes": ["The plasma frequency is 4.18 eV along a, 3.48 along b and 1.87 along c, with a root mean square of 3.32. On their own k-mesh, these sums have 0.55 states per eV and atom at the Fermi level.", "The resistivity times λ is 11.2 × 10⁻¹⁶ Ω m² along a, 17.7 along b and 46.5 along c, with a harmonic mean of 17.9."]}, "run_times": {"this_property": ["r²SCAN single point with band energies, 5 runs (12 atoms, 432 k-points, spin-polarised): from 22 s (bands at 81 k-points) to 42 s (bands at 320 k-points) on 16 vCPUs (AMD EPYC), summing to 2.9 min.", "BoltzTraP2, band interpolation and Boltzmann transport, 3 runs (12 atoms): from 4 s (14 bands, 81 irreducible k-points) to 7 s (16 bands, 484 irreducible k-points) on 4 vCPUs (Intel Xeon), summing to 16 s.", "Together these used 47 vCPU-minutes."]}}